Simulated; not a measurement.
{"formula": "ZrAg", "space_group": "P4/nmm", "property": "relaxed structure and ground state", "method": {"name": "r²SCANh", "program": "dft", "in_general": "The crystal is relaxed with density functional theory in a plane-wave PAW code, using r²SCANh, a hybrid of r²SCAN with a tenth of exact exchange, with spin. DFT starts from a learned potential's guess (PET-MAD or PET-OMat) where that lies near the starting structure, and from the starting structure too where the guess goes far. A few collinear magnetic orders are tried wherever a moment survives, and the relaxation keeps the starting symmetry unless such an order lowers it. All this is at 0 K, for perfectly ordered crystals, without zero-point energy, spin–orbit coupling, a Hubbard U or long-range dispersion forces. Here r²SCAN relaxes each crystal first and searches its magnetic orders. r²SCANh then relaxes it again on a coarser k-mesh, and its energy is corrected to the usual mesh by the change that r²SCAN shows between the two. That leaves an error of about 2 meV per atom in an insulator, and up to 20 in a metal. Where both functionals give a crystal no moments and a gap of over 0.15 eV, and r²SCAN shows that the coarser mesh displaces its structure, that is corrected in the same way."}, "notes": ["r²SCANh began from r²SCAN's result, and ran on a coarser k-mesh. Its energy is corrected to the usual mesh by the change that r²SCAN shows between the two, which in a metal leaves it uncertain by 5 to 20 meV per atom."], "structure": {"origin_choice": 2, "cell": {"a": 3.48, "c": 6.598}, "sites": [["Zr", "2c", 0.25, 0.25, 0.1435], ["Ag", "2c", 0.25, 0.25, 0.6129]], "relaxed_in": "r²SCANh", "starting_structure": "a measured one from the Crystallography Open Database", "before_relaxation": {"space_group": "P4/nmm", "origin_choice": 2, "cell": {"a": 3.468, "c": 6.603}, "sites": [["Zr", "2c", 0.25, 0.25, 0.145], ["Ag", "2c", 0.25, 0.25, 0.605]]}}, "values": {"volume_Å3_per_atom": 19.98, "density_g_per_cm3": 8.27, "formation_energy_eV_per_atom": -0.122, "band_gap_eV": 0.0, "magnetic_order": "none"}, "measured": ["Measured at an unlisted temperature: a = 3.468 Å and c = 6.603 Å (Acta Chemica Scandinavica, 1952; COD 1509569). The relaxed volume is 0.6% larger. In the measured cell, the relaxed fractional coordinates put every atom within 0.06 Å of its measured place."], "notes_on_the_results": {"notes": ["Relaxed ZrAg: space group P4/nmm, 4 atoms in the primitive cell, 19.98 Å³ per atom, 8.27 g/cm³", "Neighbours: Zr has 6 Ag (4 at 2.94, 1 at 3.10 and 1 at 3.50 Å) and 8 Zr (4 at 3.11 and 4 at 3.48 Å). Ag has 4 Ag at 2.88 Å and 6 Zr (4 at 2.94, 1 at 3.10 and 1 at 3.50 Å) [4 more Ag at 3.48 Å].", "Formation energy: −0.122 eV per atom, from ω-Zr (space group P6/mmm; r²SCANh puts this form 13 meV per atom lower than hcp Zr) and fcc Ag (space group Fm-3m).", "Magnetism: no moments. No lower state with moments came from a search in r²SCAN.", "r²SCAN had relaxed the crystal to 20.00 Å³ per atom.", "Band gap (r²SCANh): none, so it is a metal."]}, "run_times": {"this_calculation": ["r²SCAN single point, 6 runs (4 atoms): from 4 s (128 k-points, spin-polarised) to 22 s (2,700 k-points) on 4 vCPUs (AMD EPYC), summing to 53 s.", "r²SCAN relaxation (4 atoms, 486 k-points, 6 steps): 10 s on 4 vCPUs (AMD EPYC).", "r²SCAN relaxation (4 atoms, 2,700 k-points, 5 steps): 14 s on 16 vCPUs (AMD EPYC).", "r²SCANh relaxation (4 atoms, 405 k-points, 4 steps): 2.7 min on 16 vCPUs (AMD EPYC).", "Together these used 51 vCPU-minutes."]}}